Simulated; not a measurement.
{"formula": "Ag2Mo2O7", "space_group": "P-1", "property": "Seebeck coefficient against doping and temperature", "of": {"carriers": "holes"}, "method": {"name": "Boltzmann equation at a constant relaxation time, on r²SCAN's bands with spin–orbit coupling", "program": "The DFT code and BoltzTraP2 26.3.1", "known_error": "In our only tests with gaps over 1 eV in r²SCAN, on three oxides and TiCoSb, whose gaps reach 2.2 eV, it fell short of all 14 measured coefficients, typically by a third."}, "notes": ["BoltzTraP2 interpolated the bands from 221 k-points that symmetry leaves distinct, and misses further points near the edges by about 1 meV.", "Each mass is that of one parabolic band with as many holes and the same conductivity or Seebeck coefficient.", "The values without an axis are for grains of all orientations side by side. In so low a symmetry the axes are the conductivity's principal ones, which are found anew at each doping and temperature.", "While one sign of carrier conducts, the coefficient depends on how the relaxation time changes with energy, and not on its length. The second set of values has scattering in proportion to the density of states, which in doped crystals missed measurements by more, nearly always falling short, and sometimes had the wrong sign.", "Doping only moves the Fermi level in the static crystal's bands, which is crude at 10²¹ per cm³. Phonon drag and polarons are left out, and whether the crystal can be so doped or so heated isn't calculated.", "The remaining notes are on the crystal's structure and ground state.", "r²SCAN puts Cu's and Ag's filled d levels too high, so such a compound's gap is typically 0.8 to 1.5 eV too narrow, and can close."], "caution": "Some of these results are doubtful; see the notes after them.", "values": {"net_doping_per_cm3": [1e+18, 1e+19, 1e+20, 1e+21], "seebeck_coefficient_microvolt_per_K": {"300 K": [662, 464, 270, 104], "600 K": [758, 559, 362, 175], "900 K": [809, 611, 413, 220]}, "seebeck_coefficient_with_scattering_by_density_of_states_microvolt_per_K": {"300 K": [592, 394, 201, 36], "600 K": [689, 491, 294, 109], "900 K": [751, 553, 356, 166]}, "seebeck_coefficient_by_axis_microvolt_per_K": {"best conducting": {"300 K": [656, 459, 266, 110], "600 K": [764, 566, 369, 185], "900 K": [819, 621, 423, 231]}, "second": {"300 K": [669, 471, 277, 95], "600 K": [748, 549, 351, 158], "900 K": [794, 596, 398, 204]}, "third": {"300 K": [669, 471, 275, 101], "600 K": [753, 554, 357, 166], "900 K": [794, 596, 398, 202]}}, "conductivity_over_relaxation_time_1e18_per_ohm_m_s": {"300 K": [0.0078, 0.078, 0.76, 5.8], "600 K": [0.0048, 0.048, 0.47, 4.0], "900 K": [0.0034, 0.034, 0.34, 3.0]}, "conductivity_over_relaxation_time_by_axis_1e18_per_ohm_m_s": {"best conducting": {"300 K": [0.013, 0.13, 1.3, 9.7], "600 K": [0.0081, 0.081, 0.8, 6.9], "900 K": [0.006, 0.06, 0.59, 5.4]}, "second": {"300 K": [0.0068, 0.068, 0.66, 5.2], "600 K": [0.0042, 0.041, 0.41, 3.3], "900 K": [0.0028, 0.027, 0.27, 2.4]}, "third": {"300 K": [0.0036, 0.036, 0.35, 2.6], "600 K": [0.0022, 0.022, 0.22, 1.8], "900 K": [0.0015, 0.015, 0.15, 1.3]}}, "undoped_seebeck_coefficient_microvolt_per_K": {"900 K": -342}, "undoped_seebeck_coefficient_with_scattering_by_density_of_states_microvolt_per_K": {"900 K": -414}, "undoped_seebeck_coefficient_by_axis_microvolt_per_K": {"best conducting": {"900 K": -399}, "second": {"900 K": -318}, "third": {"900 K": -159}}, "undoped_conductivity_over_relaxation_time_1e18_per_ohm_m_s": {"900 K": 3.8e-05}, "undoped_conductivity_over_relaxation_time_by_axis_1e18_per_ohm_m_s": {"best conducting": {"900 K": 6.2e-05}, "second": {"900 K": 3.6e-05}, "third": {"900 K": 1.4e-05}}, "undoped_carriers_of_each_sign_per_cm3": {"900 K": 4000000000000000.0}, "fermi_level_below_the_valence_band_top_eV": {"300 K": [-0.14, -0.08, -0.01, 0.07], "600 K": [-0.34, -0.22, -0.1, 0.03], "900 K": [-0.58, -0.4, -0.22, -0.03]}, "conductivity_mass_in_electron_masses": {"300 K": [3.6, 3.6, 3.7, 4.8], "600 K": [5.8, 5.8, 5.9, 7.0], "900 K": [8.3, 8.3, 8.4, 9.3]}, "seebeck_mass_in_electron_masses": {"300 K": [3.7, 3.7, 3.7, 3.8], "600 K": [3.9, 3.9, 3.9, 3.8], "900 K": [3.8, 3.8, 3.8, 3.8]}, "highest_power_factor_over_relaxation_time_1e10_W_per_m_K2_s": {"300 K": 7.4, "600 K": 12, "900 K": 15}, "doping_at_that_power_factor_per_cm3": {"300 K": 4e+20, "600 K": 9e+20, "900 K": 1e+21}, "seebeck_coefficient_at_that_power_factor_microvolt_per_K": {"300 K": 162, "600 K": 181, "900 K": 220}, "gap_of_these_bands_eV": 1.99}, "structure": {"cell": {"a": 6.07, "b": 7.523, "c": 7.672, "alpha": 111.51, "beta": 92.5, "gamma": 113.14}, "sites": [["Ag", "2i", 0.2061, 0.2135, 0.2255], ["Ag", "2i", 0.2266, 0.7286, 0.5428], ["Mo", "2i", 0.2408, 0.7295, 0.0433], ["Mo", "2i", 0.3293, 0.3247, 0.7472], ["O", "2i", 0.075, 0.3789, 0.8928], ["O", "2i", 0.1388, 0.7502, 0.8383], ["O", "2i", 0.1669, 0.0537, 0.6667], ["O", "2i", 0.2501, 0.3902, 0.5647], ["O", "2i", 0.3571, 0.6409, 0.2682], ["O", "2i", 0.374, 0.9904, 0.2174], ["O", "2i", 0.4955, 0.3347, 0.0329]], "relaxed_in": "r²SCAN", "starting_structure": "a measured one from the Crystallography Open Database"}, "ground_state": {"method": "r²SCAN", "program": "dft", "energy_above_hull_meV_per_atom": 0, "magnetic_order": "none"}, "notes_on_the_results": {"notes": ["The bands have a gap of 1.99 eV, against a gap of 2.03 eV without spin–orbit coupling.", "Within 0.3 eV of their top, the valence bands have maxima at the zone-boundary point k = (0.5, 0, −0.5) (one valley), at the zone-boundary point k = (0.5, −0.5, 0.5) (one valley, 0.12 eV lower), at the zone-boundary point k = (0.5, −0.5, 0) (one valley, 0.15 eV lower), at the zone-boundary point k = (0.5, 0, −0.5) (one valley, 0.22 eV lower) and further off at other points. Here k is in the reciprocal axes of the conventional cell. Valleys with a barrier of under 15 meV between them count as one.", "The undoped values hang on the gap, and the coefficient above all on the assumption that electrons and holes have the same relaxation time. At 900 K they hold only for a perfect crystal, since a real one's defects can outnumber so few carriers. At 900 K the coefficient can be tens of μV/K off, since the sums count no state over 18 kT from the Fermi level. At 300 and 600 K the gap is too wide for the sums to give them.", "The highest power factor is sought among the dopings of 10¹⁷ to 10²¹ per cm³ that give the coefficient the carriers' own sign, and leave the Fermi level within 0.5 eV of the gap. At 900 K it is still rising at one of those limits."]}, "run_times": {"this_property": ["r²SCAN+SOC single point with band energies, 3 runs (22 atoms, 36 k-points): from 45 s (bands at 76 k-points) to 61 s (bands at 89 k-points) on 16 vCPUs (AMD EPYC), summing to 2.7 min.", "BoltzTraP2, band interpolation and Boltzmann transport (22 atoms, 21 bands, 221 irreducible k-points): 6 s on 4 vCPUs (Intel Xeon).", "BoltzTraP2, band interpolation and search for valleys (22 atoms, 21 bands, 221 irreducible k-points): 2 s on 4 vCPUs (Intel Xeon).", "Together these used 44 vCPU-minutes."]}}